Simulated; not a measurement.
{"formula": "InGa2MoO6", "space_group": "C2/c", "property": "electric field gradients and quadrupole couplings", "method": {"name": "r²SCAN+U (U = 2.7 eV on Mo)", "program": "dft", "known_error": "In our tests on 74 crystals, none a known magnet or with a U, 83 quadrupole couplings lay typically 10% from the measured ones, but small ones can be far off, and in four salts with nearly degenerate d orbitals Fe's Mössbauer splittings were mostly 1.6 to 3 times too large."}, "notes": ["The gradients are for atoms at rest. Vzz is the tensor's principal value of largest size. A coupling is the size of eQVzz/h, for the isotope's tabulated quadrupole moment Q (Stone, IAEA, INDC(NDS)-0833, 2021). A site's number counts its element's sites in the structure's order.", "Spin–orbit coupling is left out, which can move the gradients at and beside In. In our tests it moved some heavy elements' by next to nothing, and Bi's in Bi₂Se₃ by over half.", "The gradients are those of the magnetic state, whose order, uneven filling of the orbitals or slight distortion can give a site a gradient or an asymmetry that the structure's symmetry forbids. Where it makes a site's atoms differ, the largest is given. An NQR line leaves out the hyperfine field of that order, which would split it.", "The remaining notes are on the crystal's structure and ground state.", "The gap in r²SCAN+U may be too narrow, but a U on Mo or W can also open a gap in a crystal that is really a metal.", "r²SCAN+U can choose the wrong magnetic order, or give one to a crystal that really has none."], "caution": "Some of these results are doubtful; see the notes after them.", "structure": {"cell": {"a": 9.703, "b": 9.253, "c": 5.492, "beta": 99.87}, "sites": [["In", "4e", 0, 0.0945, 0.25], ["Ga", "8f", 0.1888, 0.4103, 0.3001], ["Mo", "4e", 0, 0.7248, 0.25], ["O", "8f", 0.1147, 0.093, 0.6302], ["O", "8f", 0.1163, 0.258, 0.1121], ["O", "8f", 0.1373, 0.4258, 0.6109]], "relaxed_in": "r²SCAN+U (U = 2.7 eV on Mo)", "starting_structure": "a calculated one from the Alexandria database"}, "values": {"sites": {"In": {"Vzz_1e21_V_per_m2": 5.96, "asymmetry": 0.81, "isotope": "115In", "quadrupole_coupling_size_MHz": 111, "highest_NQR_line_MHz": 17.5}, "Ga": {"Vzz_1e21_V_per_m2": -4.24, "asymmetry": 0.57, "Vzz_axis": "at 16° to its shortest bond (to O)", "isotope": "69Ga", "quadrupole_coupling_size_MHz": 17.5, "highest_NQR_line_MHz": 9.22}, "Mo": {"Vzz_1e21_V_per_m2": -5.99, "asymmetry": 0.27, "isotope": "95Mo", "quadrupole_coupling_size_MHz": 3.18, "highest_NQR_line_MHz": 0.942}, "O1": {"Vzz_1e21_V_per_m2": 3.63, "asymmetry": 0.47, "isotope": "17O", "quadrupole_coupling_size_MHz": 2.25, "highest_NQR_line_MHz": 0.649}, "O2": {"Vzz_1e21_V_per_m2": -7.89, "asymmetry": 0.79, "isotope": "17O", "quadrupole_coupling_size_MHz": 4.89, "highest_NQR_line_MHz": 1.34}, "O3": {"Vzz_1e21_V_per_m2": -9.54, "asymmetry": 0.45, "isotope": "17O", "quadrupole_coupling_size_MHz": 5.9, "highest_NQR_line_MHz": 1.71}}}, "ground_state": {"method": "r²SCAN+U", "program": "dft", "energy_above_hull_meV_per_atom": 17, "magnetic_order": "antiferromagnetic"}, "notes_on_the_results": {"notes": ["By Löwdin's projections, Ga's p orbital along the axis of Vzz holds 0.43 electrons, and the two across it 0.42 each on average. These counts move charge from anions to cations, so they compare only between sites with like neighbours, and to about 0.03 electron. In our tests an imbalance of under 0.2 electron followed the gradient poorly.", "Where the asymmetry is near 1, Vzz's sign and axis say little."]}, "run_times": {"this_property": ["r²SCAN+U single point with electric field gradients (20 atoms, 180 k-points, spin-polarised): 53 s on 16 vCPUs (AMD EPYC).", "r²SCAN+U single point (20 atoms, 180 k-points, spin-polarised): 57 s on 16 vCPUs (AMD EPYC).", "Together these used 29 vCPU-minutes."]}}